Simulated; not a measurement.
{"formula": "Ta2Co2AlSb", "space_group": "I-42d", "property": "surface energy and band edges", "of": {"face": "(1 0 1)", "terminations": ["TaSb, with Co at 0.65 Å and TaAl at 1.30 Å beneath it as cut", "Co, with TaSb at 0.67 Å, Co at 1.32 Å and TaAl at 1.97 Å beneath it as cut"]}, "method": {"name": "r²SCAN on a slab, with HSE06 for the band edges that are marked so", "program": "dft", "known_error": "In our tests on ten faces, ionisation energies were on average 0.4 eV off in HSE06 and 0.8 in r²SCAN, and up to 1.1 and 1.7 too low (MgO), and seven faces' affinities 0.3 and 0.4 eV off on average, and up to 0.9 and 1.2; the surface energy is untested."}, "notes": ["The slab has no spin, so any moment that Co would take up at the face is left out.", "The band edges given are the crystal's own.", "The surface stress is rough: in our test on one face of a metal, it went from 0.8 to 1.9 N/m with the mesh and the thickness.", "The cut breaks 10.6 Ta–Co (2.46 to 2.58 Å), 10.6 Ta–Sb (2.91 to 2.98 Å), 7.9 Co–Sb (2.53 Å), 5.3 Ta–Al (2.91 Å) and 2.6 Co–Al (2.51 Å) bonds per nm², for the two new faces together.", "The slab's two sides differ, so its energy and stress are their means, and any pair of numbers is in the order of the terminations.", "The slab is bare and stoichiometric. A learned potential (PET-OMat) chose its cut and starting positions, from which r²SCAN relaxed it, with its middle held. A reconstruction may have been missed.", "The values leave out spin–orbit coupling.", "The remaining notes are on the crystal's structure and ground state.", "r²SCAN puts the magnetic metals Cr, Fe and Co too low in energy beside many of their compounds, so one that has been made can seem unstable, most of all where that element is among its competing phases.", "In an intermetallic compound, boride, carbide or silicide of a transition metal, the gap in r²SCAN can be too wide as well as too narrow."], "caution": "Some of these results are doubtful; see the notes after them.", "values": {"mean_surface_energy_J_per_m2": 2.48, "ionisation_energy_eV": [4.69, 4.51], "electron_affinity_eV": [3.58, 3.4], "ionisation_energy_hse06_eV": [4.79, 4.75], "electron_affinity_hse06_eV": [3.43, 3.38], "work_function_eV": [4.25, 4.07], "mean_tensile_surface_stress_averaged_over_directions_N_per_m": 2.9, "outer_atoms_move_out_from_slab_middle_A": [{"Sb": 0.17, "Ta": -0.26}, {"Co": -0.19}]}, "structure": {"cell": {"a": 5.818, "c": 11.63}, "sites": [["Ta", "8c", 0, 0, 0.2434], ["Co", "8d", 0.2466, 0.25, 0.125], ["Al", "4a", 0, 0, 0], ["Sb", "4b", 0, 0, 0.5]], "relaxed_in": "r²SCAN", "starting_structure": "a calculated one from the Open Quantum Materials Database", "slab": {"atoms": 36, "thickness_A": 15.6, "surface_cell": {"a": 5.82, "b": 7.12, "gamma": 114.1}}}, "ground_state": {"method": "r²SCAN", "program": "dft", "energy_above_hull_meV_per_atom": 51, "magnetic_order": "none"}, "notes_on_the_results": {"notes": ["The slab has no gap, because its faces have states of their own or charge passes between them. Moments or a larger reconstruction could open a gap and lower the energy.", "HSE06 was run on a mesh that is coarse for a slab with no gap, so its band edges are less sure.", "Another cut of this face gives 2.49 J/m²."]}, "run_times": {"this_property": ["The learned potential PET-OMat, first guess at the structure, which DFT may not use (12 atoms): 7 s on 4 vCPUs (AMD EPYC).", "The learned potential PET-OMat, screening and relaxations of candidate slabs, 4 runs (at most 128 atoms): from 28 s (1 face) to 4.0 min (13 faces) on 16 vCPUs, summing to 6.5 min.", "r²SCAN single point, 20 runs: from 24 s (36 atoms, 16 k-points, cell with vacuum) to 5.0 min (72 atoms, 56 k-points, cell with vacuum) on 16 vCPUs (Intel Xeon), summing to 39 min.", "r²SCAN single point, 7 runs: from 24 s (12 atoms, 60 k-points) to 67 s (24 atoms, 16 k-points, cell with vacuum) on 4 vCPUs (Intel Xeon), summing to 5.5 min.", "r²SCAN relaxation in a fixed cell, 12 runs (cell with vacuum): from 28 s (24 atoms, 9 k-points, 6 steps) to 4.1 min (60 atoms, 36 k-points, 5 steps) on 16 vCPUs (Intel Xeon), summing to 19 min.", "r²SCAN single point with band energies, 3 runs (cell with vacuum): from 2.4 min (36 atoms, 100 k-points, bands at 28 k-points) to 7.9 min (72 atoms, 50 k-points, bands at 18 k-points) on 16 vCPUs (Intel Xeon), summing to 17 min.", "r²SCAN single point with band energies, 2 runs (12 atoms, bands at 1 k-point): 16 s (32 k-points) and 22 s (75 k-points) on 4 vCPUs (Intel Xeon).", "HSE06 single point with band energies (12 atoms, 75 k-points, bands at 3 k-points): 61 s on 16 vCPUs (Intel Xeon).", "HSE06 single point, 4 runs (cell with vacuum): from 1.8 min (24 atoms, 16 k-points) to 9.4 min (48 atoms, 8 k-points) on 16 vCPUs (Intel Xeon), summing to 17 min.", "Together these used 27 vCPU-hours.", "These runs were for 6 cuts of its faces together."]}}